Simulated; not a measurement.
{"stack_from_the_bottom_up": "Cu(111) | OsAl(110)", "subject": "The electrical resistance and the adhesion of a clean, sharp join of two conductors, as at the floor of a via in a chip's wiring.", "series": ["Sharp joins with Cu(111) (what changes is the other conductor, and with it the match of the lattices)", "Sharp joins with OsAl(110) (what changes is the other conductor, and with it the match of the lattices)"], "method": {"structure": "Plane-wave PAW r²SCAN in our DFT code, at 0 K, with a smooth cutoff centred on 540 eV and no spin–orbit coupling. The slab has 110 atoms and 65 Å², with vacuum beyond it and a dipole correction. Its crystals share one plane lattice, at which each bulk was relaxed along the normal. Each lead's outer planes keep that bulk's spacing, and the upper ones move as one block. The rest was relaxed with 12 k-points in the plane and 0.2 eV of Gaussian smearing, without spin.", "search": "The learned potentials PET-MAD-XS and PET-MAD proposed forms, in 360 relaxations and short anneals. Those varied each crystal's translation and twin, and the number of each lead's atoms at its face (by whole formula units), which come from or go to its bulk. 2 of 2 independent searches ended within 0.01 J/m² of PET-MAD's lowest. r²SCAN relaxed 4 forms, and the lowest that kept both leads' crystals whole is given. The faces, their terminations and orientation, and the repeat were chosen, and not searched. The interfaces were kept sharp, so mixing and reaction weren't tried.", "resistance": "Landauer transmission at zero bias between two semi-infinite perfect crystals, from plane-wave PAW DFT in our DFT code, in r²SCAN, PBEsol, LAK (the meta-GGA of Lebeda, Aschebrock and Kümmel) and PBEsol+SOC (with spin–orbit coupling), all on one structure. The junction's potential comes from a slab of 220 atoms, with about 15 Å or more of each crystal, k-points that span 38 Å or more, a Gaussian smearing of 0.1 eV and no search for lower electronic states. Each crystal's potential comes from a bulk run of its own. The plane waves fade out smoothly around 540 eV in r²SCAN, 360 eV in PBEsol, 570 eV in LAK and 360 eV in PBEsol+SOC. The conductance per area, G, is averaged over the electrons' energies at 300 K, with the atoms at rest, and is summed over 68 inequivalent k-points in r²SCAN, on a fixed mesh of 22×6. With G₁ and G₂ the perfect crystals' ballistic conductances, the specific resistance is 1/G − (1/G₁ + 1/G₂)/2, a formula that takes the arriving electrons' directions to be randomised. 1 fΩ m² is 10⁻¹⁵ Ω m².", "adhesion": "The work of adhesion parts two materials. A bare lead is left with a perfect, pure face, for which any atoms come from or go to its bulk. Each half keeps the stack's plane lattice, and was shaken and relaxed by r²SCAN, with no search for reconstructions. The energies are single points with 28 k-points and 0.15 eV of smearing, extrapolated to none, each with a search for lower electronic states, which tries other magnetic orders in r²SCAN only. PBEsol and RPBE use r²SCAN's structures, scaled evenly to their own mean volume of the two leads."}, "checks_and_errors": {"resistance": "This method missed its lab check. On sharp joins of 27 pairs of elemental metals, the main method differed from the resistances measured in cold, mostly sputtered multilayers by a factor of 1.8 on average, with 16 too high, and several off by over threefold. A magnet counted by a quarter of the sum of its two spins' resistances. Without the 4 pairs that mix most in those samples the mean factor was 1.6. Where two pairs' measurements differ by over 75%, it ordered them rightly 83% of the time. Through a layer of h-BN it was many orders of magnitude under the one measurement, whose transferred sheet may not have been in clean contact. We found no usable measurement for a conducting liner, a residue or a compound's join. As a second code, SIESTA with TBtrans repeated 88 of our smaller junctions in PBEsol, on the same structures and by the same formula. Of those, 53 had a liner or residue, and 81 were drawn at random. It gave no result on 2 more. It hadn't finished 2 more. Our DFT code's whole resistance differed from SIESTA's by a median 1.9%, and by at most 17%.", "adhesion": "Works of adhesion missed our lab check, on 12 similar pairs, nearly all with Cu. Clean cells at 0 K differed from the measurements, most of which were made hot, by 99% of their size on average (10 too high).", "our_tests_of_these_stacks": "In 12 stacks, longer leads with refined k-points moved the resistance by under 4%, but by 9% through graphene. In eight, denser k-points moved the work by under 1%. Relaxing 4 Å more of each lead moved the work by up to 3%, and the resistance by up to 4% in six joins and by 5, 9 and 21% through three crystalline films. In 12 joins drawn at random, a search of twice the effort from another seed found a form over 0.01 J/m² lower once, by 0.02 J/m². Another orientation can change both values far more. ", "limits": "A real join is often rough, mixed or contaminated. A small repeat has no widely spaced misfit dislocations, and fixes the crystals' orientation and strain."}, "layers_in_r²SCAN": {"lower Cu": {"crystal": "fcc", "surface_cells": 12, "principal_strains_in_the_plane_percent": [-0.6, -1.6], "strain_along_the_normal_percent": 0.8}, "upper OsAl": {"crystal": "CsCl type", "surface_cells": 5, "principal_strains_in_the_plane_percent": [1.7, 0.6], "strain_along_the_normal_percent": -0.7, "least_angle_between_its_closest_rows_and_those_of_the_crystal_below_deg": 5}, "atoms_added_to_the_lower_and_the_upper_lead's_perfect_face": [0, 0]}, "resistance": {"by_method": {"r²SCAN": {"specific_resistance_fOhm_m2": 1.07, "conductance_per_fOhm_m2": 0.5271, "perfect_crystal's_ballistic_conductance_per_fOhm_m2": {"lower Cu": 1.12, "upper OsAl": 1.33}, "percent_of_channels_reflected": {"lower Cu": 52.7, "upper OsAl": 60.3}, "percent_that_must_reflect_for_want_of_a_channel_at_the_same_wavevector_of_this_cell": {"lower Cu": 19.0, "upper OsAl": 32.0}, "change_in_the_resistance_on_every_other_k_point_percent": 2.8}, "PBEsol": {"specific_resistance_fOhm_m2": 1.05, "conductance_per_fOhm_m2": 0.5356, "perfect_crystal's_ballistic_conductance_per_fOhm_m2": {"lower Cu": 1.11, "upper OsAl": 1.34}, "percent_of_channels_reflected": {"lower Cu": 51.9, "upper OsAl": 60.1}, "percent_that_must_reflect_for_want_of_a_channel_at_the_same_wavevector_of_this_cell": {"lower Cu": 19.0, "upper OsAl": 33.0}, "change_in_the_resistance_on_every_other_k_point_percent": 2.1}, "LAK": {"specific_resistance_fOhm_m2": 1.12, "conductance_per_fOhm_m2": 0.5129, "perfect_crystal's_ballistic_conductance_per_fOhm_m2": {"lower Cu": 1.12, "upper OsAl": 1.32}, "percent_of_channels_reflected": {"lower Cu": 54.0, "upper OsAl": 61.0}, "percent_that_must_reflect_for_want_of_a_channel_at_the_same_wavevector_of_this_cell": {"lower Cu": 21.0, "upper OsAl": 33.0}, "change_in_the_resistance_on_every_other_k_point_percent": 3.7}, "PBEsol+SOC": {"specific_resistance_fOhm_m2": 1.09, "conductance_per_fOhm_m2": 0.5131, "perfect_crystal's_ballistic_conductance_per_fOhm_m2": {"lower Cu": 1.11, "upper OsAl": 1.21}, "percent_of_channels_reflected": {"lower Cu": 53.9, "upper OsAl": 57.6}, "percent_that_must_reflect_for_want_of_a_channel_at_the_same_wavevector_of_this_cell": {"lower Cu": 23.0, "upper OsAl": 29.0}, "change_in_the_resistance_on_every_other_k_point_percent": 1.7}}, "range_across_methods_as_percent_of_their_mean": 7.1, "what_it_adds_to_a_via_of_10_by_10_nm_in_r²SCAN_ohm": 10.7, "specific_resistance_if_the_join_scattered_every_electron_at_random_from_r²SCAN's_leads_fOhm_m2": 0.825}, "adhesion": {"lower Cu | upper OsAl": {"work_of_adhesion_J_m2": {"r²SCAN": 3.47, "PBEsol": 3.64, "RPBE": 2.73}, "work_functions_of_the_parted_faces_in_r²SCAN_eV": {"lower half": 4.9, "upper half": 4.91}}}, "other_low_forms": [{"r²SCAN_energy_over_the_given_form_J_m2": 0.014, "r²SCAN_specific_resistance_fOhm_m2": 1.1}], "bonds_and_charges_in_r²SCAN": {"lower Cu | upper OsAl": {"spacing_of_the_two_first_layers_A": 2.19, "their_ranges_of_heights_A": [0.12, 0.08], "pairs_of_the_two_materials": {"Cu-Al": {"shortest_A": 2.53, "within_3.04_A": {"per_nm2": 23.1, "mean_A": 2.68}}, "Cu-Os": {"shortest_A": 2.55, "within_3.31_A": {"per_nm2": 27.7, "mean_A": 2.72}}}, "atoms_at_the_interface": {"lower Cu": {"Cu": {"atoms": 12, "mean_bader_charge_e": -0.08}}, "upper OsAl": {"Al": {"atoms": 5, "mean_bader_charge_e": 2.15}, "Os": {"atoms": 5, "mean_bader_charge_e": -1.92}}}}, "the leads' deeper relaxed planes": {"lower Cu": {"Cu": {"atoms": 24, "mean_bader_charge_e": 0.0}}, "upper OsAl": {"Al": {"atoms": 10, "mean_bader_charge_e": 2.28}, "Os": {"atoms": 10, "mean_bader_charge_e": -2.29}}}, "net_bader_charge_e_per_nm2": {"lower Cu": -1.6, "upper OsAl": 1.6}}, "notes": ["r²SCAN found moments of up to 0.2 μB in the upper half, counting the slab's far faces. The other methods' single points lost them, so those moments may be an artefact of r²SCAN."], "structure": {"about": "The relaxed slab. Its first 24 atoms and its next 20 are perfect crystal, which the lower and the upper lead continue.", "cell_A": [[4.3094, 0.0, 0.0], [0.0, 15.0794, 0.0], [0.0, 0.0, 32.0]], "atoms_A": [["Cu", 2.825, 5.026, 8.581], ["Cu", 0.67, 6.283, 8.581], ["Cu", 2.825, 7.54, 8.581], ["Cu", 0.67, 8.796, 8.581], ["Cu", 2.825, 10.053, 8.581], ["Cu", 0.67, 11.31, 8.581], ["Cu", 2.825, 12.566, 8.581], ["Cu", 0.67, 13.823, 8.581], ["Cu", 2.825, 0.0, 8.581], ["Cu", 0.67, 1.257, 8.581], ["Cu", 2.825, 2.513, 8.581], ["Cu", 0.67, 3.77, 8.581], ["Cu", 3.531, 6.283, 6.5], ["Cu", 1.377, 7.54, 6.5], ["Cu", 3.531, 8.796, 6.5], ["Cu", 1.377, 10.053, 6.5], ["Cu", 3.531, 11.31, 6.5], ["Cu", 1.377, 12.566, 6.5], ["Cu", 3.531, 13.823, 6.5], ["Cu", 1.377, 0.0, 6.5], ["Cu", 3.531, 1.257, 6.5], ["Cu", 1.377, 2.513, 6.5], ["Cu", 3.531, 3.77, 6.5], ["Cu", 1.377, 5.026, 6.5], ["Al", 3.992, 10.839, 23.302], ["Al", 3.992, 7.823, 23.302], ["Al", 3.992, 4.807, 23.302], ["Al", 3.992, 1.791, 23.302], ["Al", 3.992, 13.855, 23.302], ["Os", 1.838, 9.331, 23.302], ["Os", 1.838, 6.315, 23.302], ["Os", 1.838, 3.299, 23.302], ["Os", 1.838, 0.283, 23.302], ["Os", 1.838, 12.347, 23.302], ["Al", 1.838, 10.839, 25.407], ["Al", 1.838, 7.823, 25.407], ["Al", 1.838, 4.807, 25.407], ["Al", 1.838, 1.791, 25.407], ["Al", 1.838, 13.855, 25.407], ["Os", 3.992, 9.331, 25.407], ["Os", 3.992, 6.315, 25.407], ["Os", 3.992, 3.299, 25.407], ["Os", 3.992, 0.283, 25.407], ["Os", 3.992, 12.347, 25.407], ["Cu", 0.655, 1.283, 14.825], ["Cu", 2.9, 2.488, 14.799], ["Cu", 0.88, 3.776, 14.784], ["Cu", 3.106, 4.998, 14.896], ["Cu", 0.976, 6.268, 14.821], ["Cu", 3.08, 7.544, 14.882], ["Cu", 0.842, 8.758, 14.779], ["Cu", 2.858, 10.049, 14.789], ["Cu", 0.617, 11.258, 14.843], ["Cu", 2.695, 12.55, 14.816], ["Cu", 0.527, 13.816, 14.898], ["Cu", 2.713, -0.008, 14.806], ["Cu", 1.435, 2.482, 12.718], ["Cu", 3.619, 3.743, 12.745], ["Cu", 1.501, 5.011, 12.721], ["Cu", 3.648, 6.269, 12.777], ["Cu", 1.492, 7.528, 12.719], ["Cu", 3.604, 8.796, 12.736], ["Cu", 1.416, 10.057, 12.718], ["Cu", 3.537, 11.315, 12.722], ["Cu", 1.355, 12.561, 12.752], ["Cu", 3.512, 13.806, 12.738], ["Cu", 1.363, 15.053, 12.746], ["Cu", 3.549, 1.22, 12.721], ["Cu", 2.137, 3.759, 10.647], ["Cu", 4.294, 5.02, 10.671], ["Cu", 2.147, 6.277, 10.65], ["Cu", 4.29, 7.535, 10.669], ["Cu", 2.13, 8.796, 10.646], ["Cu", 4.272, 10.054, 10.651], ["Cu", 2.11, 11.311, 10.647], ["Cu", 4.263, 12.564, 10.651], ["Cu", 2.106, 13.815, 10.656], ["Cu", 4.265, -0.014, 10.65], ["Cu", 2.116, 1.241, 10.645], ["Cu", 4.278, 2.5, 10.655], ["Al", 1.853, 10.844, 17.048], ["Al", 1.807, 7.825, 17.049], ["Al", 1.803, 4.806, 17.051], ["Al", 1.845, 1.786, 17.048], ["Al", 1.874, 13.853, 17.054], ["Os", 3.985, 9.336, 16.975], ["Os", 3.955, 6.317, 17.013], ["Os", 3.978, 3.296, 16.981], ["Os", 4.019, 0.275, 16.989], ["Os", 4.023, 12.35, 16.995], ["Al", 4.002, 10.836, 19.112], ["Al", 3.976, 7.832, 19.114], ["Al", 3.974, 4.799, 19.114], ["Al", 3.997, 1.791, 19.109], ["Al", 4.014, 13.855, 19.117], ["Os", 1.833, 9.332, 19.113], ["Os", 1.813, 6.315, 19.116], ["Os", 1.828, 3.297, 19.115], ["Os", 1.856, 0.282, 19.117], ["Os", 1.86, 12.347, 19.117], ["Al", 1.84, 10.838, 21.213], ["Al", 1.833, 7.824, 21.213], ["Al", 1.832, 4.806, 21.213], ["Al", 1.839, 1.791, 21.213], ["Al", 1.844, 13.855, 21.215], ["Os", 3.991, 9.332, 21.213], ["Os", 3.985, 6.315, 21.212], ["Os", 3.989, 3.298, 21.212], ["Os", 3.998, 0.284, 21.212], ["Os", 3.999, 12.345, 21.213]]}, "run_times": ["r²SCAN relaxation of a bulk crystal, in our DFT code (1 atoms): 5 s on 8 vCPUs (AMD EPYC).", "r²SCAN relaxation of a bulk crystal, in our DFT code (2 atoms): 5 s on 16 vCPUs (AMD EPYC).", "r²SCAN relaxation of the bulk crystals on their common plane lattice, in our DFT code (1 atoms): 38 s on 16 vCPUs (AMD EPYC).", "search for the stack's forms with the learned potentials PET-MAD-XS and PET-MAD, 2 runs (110 atoms): 305 to 322 s each on 16 vCPUs (AMD EPYC).", "r²SCAN relaxation of the stack, in our DFT code, 4 runs (108 to 110 atoms): 240 to 690 s each on 16 vCPUs (AMD EPYC, Intel Xeon).", "r²SCAN single point of a strained bulk crystal, in our DFT code (1 atoms): 43 s on 16 vCPUs (AMD EPYC).", "r²SCAN single point, in our DFT code, 2 runs (110 atoms): 2,916 to 3,788 s each on 32 vCPUs (AMD EPYC, Intel Xeon).", "r²SCAN relaxation of one of the parted halves, in our DFT code, 2 runs (50 to 60 atoms): 38 to 230 s each on 16 vCPUs (AMD EPYC, Intel Xeon).", "r²SCAN single point, in our DFT code, 2 runs (50 to 60 atoms): 691 to 907 s each on 16 vCPUs (AMD EPYC, Intel Xeon).", "PBEsol relaxation of a bulk crystal, in our DFT code (1 atoms): 4 s on 8 vCPUs (AMD EPYC).", "PBEsol relaxation of a bulk crystal, in our DFT code (2 atoms): 9 s on 16 vCPUs (AMD EPYC).", "PBEsol single point, in our DFT code, 2 runs (50 to 60 atoms): 151 to 580 s each on 16 vCPUs (AMD EPYC, Intel Xeon).", "RPBE relaxation of a bulk crystal, in our DFT code (1 atoms): 5 s on 8 vCPUs (AMD EPYC).", "RPBE relaxation of a bulk crystal, in our DFT code (2 atoms): 9 s on 16 vCPUs (AMD EPYC).", "RPBE single point, in our DFT code, 2 runs (50 to 60 atoms): 139 to 356 s each on 16 vCPUs (AMD EPYC).", "PBEsol single point, in our DFT code (110 atoms): 1,097 s on 32 vCPUs (AMD EPYC).", "RPBE single point, in our DFT code (110 atoms): 497 s on 32 vCPUs (AMD EPYC).", "r²SCAN transmission in our DFT code, 2 runs (220 atoms): 106 to 114 s each on one H100.", "PBEsol transmission in our DFT code (220 atoms): 71 s on one H100.", "LAK transmission in our DFT code (220 atoms): 129 s on one H100.", "PBEsol+SOC transmission in our DFT code (220 atoms): 358 s on one H100."]}